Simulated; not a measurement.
{"what": "The least recoil energy that knocks TiO off a surface, as in sputtering and in the ion step of plasma atomic layer etching", "surface": "bare TiN(100), then modified (N replaced by 2 O: 8 in the cell, or 11.2 per nm²)", "kick": "It's given to the group TiO, led by its Ti, with ligands that it shared with its neighbours, along the outward normal. All its atoms get the same velocity, whereas a real collision usually hits one. Of a recoil of the Ti alone, only 75% would be the motion of the group as a whole, so its threshold could be quite different.", "series": "Other records change the material, its ending, the modifier, its coverage, the kicked atoms or the angle.", "method": "Born–Oppenheimer molecular dynamics in plane-wave PAW DFT, with r²SCAN in VASP, a cutoff of 400 eV and no dipole correction. It has a shifted 2×2 mesh, Gaussian smearing of 0.2 eV, whose free energy it follows, and the PAW files N, O and Ti_pv.", "search": "The kicked atoms are given one common velocity, and the rest start still, at 0 K. Velocity Verlet moves them on VASP's forces, with no thermostat and a time step that keeps each move under about 0.1 Å. As bonds stretch, the electrons are solved again from spin-polarised starts, and a lower state is taken. A trial near the threshold then goes back to about where that state became the lower. The energy that it still gains is added to the outward motion of the kicked atoms and their ligands. A trial ends once the leading atom has turned back, or has come clear, with whatever it carries, by 2.5 Å more than the covalent radii's sum and at least 4 Å, or by 0.8 Å less once it's over the whole slab and pulled by under 0.2 eV/Å. One that does neither in 1.6 ps or 700 steps, or that nears the slab's next image, counts as not leaving. One that is clear counts as leaving if it has energy to spare. That is its kinetic energy along the normal, less the binding that remains and the numerical drift of the total energy, of which a hot molecule, or one with atoms that weren't kicked, is charged only its rise's share. The binding comes from the slab and the fragment calculated apart, each neutral and as it stands. Kicks are tried until one that takes it off and one that doesn't lie within 6%. That assumes that a stronger kick never does less, which can fail where the atom runs into others or can take them with it. Where that seemed likely, a weaker kick was tried too.", "limits": "This is one site and one direction, and counts only the first flight. What leaves is taken to be neutral, and the electrons stay in their lowest state that was found. Their total spin is free to change, which a real flight may be too quick for, and would then cost more. There are no vibrations, which would spread the threshold, and no spin–orbit coupling, which would lower it for a heavy open-shell atom. It isn't the ion energy at which sputtering begins, since an ion passes on only part of its energy, and that has to be turned outwards.", "check_against_measurements": "Three thresholds in r²SCAN were checked against electron-beam damage. A threshold's largest part is the energy to free an atom, which was checked by 24 elements' cohesive energies, without zero-point or spin–orbit terms. In r²SCAN those are a mean of 0.36 eV (6%) off, and the differences between elements 0.51 eV (25%), of which 94% have the right sign. The three thresholds meet the marks that were set beforehand, and those differences miss theirs, of 20%. Neither check has a surface of this sort, so it's unchecked.", "slab": "Ti₃₂N₂₄O₁₆, over 71 Å². The slab was cut from the bulk crystal, with 4 atomic layers. The lowest 2 are held at the bulk's places. The modified layer is the lowest, in r²SCAN+rVV10 in our DFT code, of those that learned potentials proposed after 25,589 trial structures. A plasma leaves a layer that is less ordered, and often thicker. Its lattice is r²SCAN+rVV10's, from our DFT code. Its free atoms were relaxed in r²SCAN in VASP, to a largest force of 0.03 eV/Å.", "threshold_in_r²SCAN": {"eV": 10.8, "between_eV": [10.5, 11.08], "found": "as the middle of those two kicks, to within 2.7%", "the_Ti_leaves_just_above_it_as": "TiO", "ratio_to_the_frozen_removal_energy": 0.96}, "the_kicked_atoms": {"about": "In r²SCAN, before the kick. Bonds are judged by distance, up to 1.25 times the covalent radii's sum, but none is counted between a compound's cations, and only one for an H on a non-metal. Bader's charges scatter by about 0.1 e between like atoms.", "kicked_mass_Da": 63.9, "depth_of_the_Ti_under_the_highest_atom_Å": 0.44, "bonds_to_the_rest_Å": {"Ti–O": [1.82, 1.89, 2.0, 2.67], "O–Ti": [2.06, 2.32]}, "bonds_within_the_group_Å": {"Ti–O": [1.84]}, "Bader_charges_e": {"the_kicked_Ti": 2.09, "the_whole_group": 0.9, "mean_of_the_atoms_that_hold_it": {"O": -1.18, "Ti": 2.12}}}, "frozen_removal_energy": {"about": "The energy to take the kicked atoms far away with every atom frozen, theirs and the slab's, as single points on the r²SCAN structure. The slab and the free atoms are each neutral, and each the lowest that a few starting spins led to. The other methods start from r²SCAN's electronic states, and only rVV10 has long-range dispersion. Nothing relaxes, so it's more than a desorption energy.", "eV": {"r²SCAN": 11.25, "r²SCAN+rVV10": 11.6, "PBEsol": 11.41, "RPBE": 9.4}, "the_methods": "agree that it costs energy", "spread_eV": 2.2, "spread_%_of_r²SCAN's": 19.5, "moments_in_r²SCAN_μB": {"free TiO": 2, "the slab that is left": 0.03}}, "trials_in_r²SCAN": [{"kick_eV": 10.5, "outcome": "the Ti turned back", "after_fs": 235, "steps_calculated": 95, "highest_rise_of_the_group's_centre_Å": 3.59, "gained_by_changes_of_spin_state_eV": 0.03, "drift_of_the_total_energy_%_of_the_kick": 0.4}, {"kick_eV": 11.08, "outcome": "TiO leaves", "after_fs": 204, "steps_calculated": 95, "highest_rise_of_the_group's_centre_Å": 4.67, "kinetic_energy_along_the_normal_eV": 0.4, "binding_that_remains_eV": 0.24, "spare_eV": 0.15, "gained_by_changes_of_spin_state_eV": 0.05, "drift_of_the_total_energy_%_of_the_kick": 0.1}, {"kick_eV": 16.05, "outcome": "TiO leaves", "after_fs": 83, "steps_calculated": 50, "highest_rise_of_the_group's_centre_Å": 4.22, "kinetic_energy_along_the_normal_eV": 5.61, "binding_that_remains_eV": 0.34, "spare_eV": 5.24, "gained_by_changes_of_spin_state_eV": 0.31, "drift_of_the_total_energy_%_of_the_kick": 0.1}], "the_slowest_flight_that_left": {"about": "In r²SCAN, after the kick of 11.08 eV. The rise, the kinetic energy and the pull are along the normal, for the centre of mass of the kicked atoms with any ligands that hung on them, less any that have broken away. Their moment is that within the PAW spheres, which hold only part of it.", "columns": ["fs", "rise_Å", "kinetic_energy_eV", "the_cell's_potential_energy_eV", "pull_back_eV_per_Å", "moment_μB"], "rows": [[9.19, 0.52, 9.76, 1.26, 3.09, 0.71], [19.46, 1.05, 7.86, 2.78, 4.11, 0.8], [30.88, 1.56, 5.66, 4.49, 4.22, 0.88], [44.63, 2.07, 3.65, 6.16, 3.63, 0.92], [61.09, 2.55, 2.13, 7.6, 2.51, 1.06], [83.55, 3.05, 1.25, 8.08, 1.33, 1.08], [111.62, 3.53, 0.76, 8.87, 0.68, 1.1], [148.1, 4.02, 0.52, 8.98, 0.28, 1.15], [190.21, 4.52, 0.41, 8.55, 0.15, 1.17]], "hardest_pull_eV_per_Å": 4.33, "at_a_rise_of_Å": 1.31, "as_TiO_comes_clear": {"angle_from_the_normal_deg": 32, "kinetic_energy_of_its_sideways_motion_eV": 0.16, "kinetic_energy_of_its_rotation_and_vibration_eV": 0.34, "kinetic_energy_of_the_slab_eV": 1.74, "largest_move_of_an_atom_of_the_slab_Å": 1.4}}, "tests_of_the_method": {"The frozen removal energy in r²SCAN on a shifted 4×4 mesh": {"eV": 11.29, "difference_eV": 0.04, "difference_%": 0.4}}, "structure": {"about": "In Å, with atoms counted from 0.", "cell": [[8.449, 0.0, 0.0], [0.0, 8.449, 0.0], [0.0, 0.0, 22.5]], "symbols": ["Ti", "Ti", "Ti", "Ti", "Ti", "Ti", "Ti", "Ti", "N", "N", "N", "N", "N", "N", "N", "N", "Ti", "Ti", "Ti", "Ti", "Ti", "Ti", "Ti", "Ti", "N", "N", "N", "N", "N", "N", "N", "N", "Ti", "Ti", "Ti", "Ti", "N", "N", "Ti", "Ti", "Ti", "Ti", "N", "N", "Ti", "Ti", "Ti", "Ti", "N", "N", "Ti", "Ti", "Ti", "Ti", "O", "N", "O", "O", "O", "O", "O", "N", "O", "O", "O", "O", "O", "O", "O", "O", "O", "O"], "positions": [[2.112, 4.224, 2.0], [4.224, 6.336, 2.0], [2.112, 0.0, 2.0], [4.224, 2.112, 2.0], [6.336, 4.224, 2.0], [0.0, 6.336, 2.0], [6.336, 0.0, 2.0], [0.0, 2.112, 2.0], [4.224, 4.224, 2.0], [6.336, 6.336, 2.0], [4.224, 0.0, 2.0], [6.336, 2.112, 2.0], [0.0, 4.224, 2.0], [2.112, 6.336, 2.0], [0.0, 0.0, 2.0], [2.112, 2.112, 2.0], [4.224, 4.224, 4.112], [6.336, 6.336, 4.112], [4.224, 0.0, 4.112], [6.336, 2.112, 4.112], [0.0, 4.224, 4.112], [2.112, 6.336, 4.112], [0.0, 0.0, 4.112], [2.112, 2.112, 4.112], [6.336, 4.224, 4.112], [0.0, 6.336, 4.112], [6.336, 0.0, 4.112], [0.0, 2.112, 4.112], [2.112, 4.224, 4.112], [4.224, 6.336, 4.112], [2.112, 0.0, 4.112], [4.224, 2.112, 4.112], [6.36, 4.228, 6.264], [0.009, 6.316, 6.325], [6.313, 0.001, 6.3], [-0.002, 2.137, 6.262], [0.001, 4.224, 6.215], [0.0, 0.0, 6.247], [-1.095, 3.091, 9.409], [0.147, 6.318, 10.107], [0.012, 0.011, 8.326], [2.051, 4.108, 10.074], [-2.108, 6.334, 6.202], [2.115, 6.337, 6.2], [10.583, -0.004, 6.259], [4.225, 2.087, 6.258], [10.54, -4.229, 6.3], [4.231, -2.094, 6.325], [4.222, -0.001, 6.214], [4.229, -4.226, 6.246], [4.213, -2.05, 10.11], [3.094, 1.161, 9.374], [4.258, -4.233, 8.325], [6.233, 0.097, 10.077], [2.197, 4.168, 8.267], [6.333, 2.108, 6.181], [1.94, -2.323, 10.478], [2.19, 2.29, 10.47], [5.986, -1.816, 10.547], [4.213, -2.211, 8.29], [-2.222, 4.086, 8.337], [2.107, 2.115, 6.18], [4.199, -0.036, 10.271], [1.986, 0.132, 8.322], [0.017, -2.013, 8.291], [-0.069, 2.046, 8.305], [-0.329, 8.135, 10.336], [3.92, 4.518, 10.329], [4.16, 2.187, 8.291], [0.035, 4.333, 10.296], [-2.037, 0.039, 8.267], [6.446, 1.938, 10.464]], "held_atoms": [0, 1, 2, 3, 4, 5, 6, 7, 8, 9, 10, 11, 12, 13, 14, 15, 16, 17, 18, 19, 20, 21, 22, 23, 24, 25, 26, 27, 28, 29, 30, 31], "kicked_atoms": [39, 56], "direction_of_the_kick": [0, 0, 1], "moves_of_over_0.2_Å_by_the_end_of_the_trial_at_11.08_eV": {"Ti 34": [0.0, -0.01, 0.34], "Ti 39": [-0.35, 0.14, 4.39], "Ti 40": [0.21, -0.08, 0.2], "Ti 41": [-0.19, 0.11, -0.08], "Ti 51": [0.15, 0.17, 0.08], "Ti 52": [0.14, -0.06, -0.15], "Ti 53": [0.2, -0.1, 0.28], "O 56": [-2.61, 0.11, 5.53], "O 57": [0.26, 0.32, -0.04], "O 58": [-0.11, 0.08, 0.38], "O 59": [0.15, -0.1, 0.12], "O 66": [0.01, 0.25, -0.05], "O 67": [-0.92, 0.87, 0.58], "O 69": [0.06, -0.37, 0.19], "O 70": [-0.05, -0.15, 0.24]}}, "run_times": ["r²SCAN relaxation in VASP (72 atoms): 930 s on 32 vCPUs (AMD EPYC).", "single point in VASP (r²SCAN), 6 runs (70 to 72 atoms): 202 to 1,758 s each on 32 vCPUs (AMD EPYC, Intel Xeon).", "single points of a free atom or molecule in VASP, in several spin states (r²SCAN), 3 runs (2 atoms): 205 to 290 s each on 16 vCPUs (AMD EPYC, Intel Xeon).", "a leg of a r²SCAN trajectory in VASP, 12 runs (72 atoms): 3,241 to 5,185 s each on 32 vCPUs (AMD EPYC, Intel Xeon).", "single points in VASP (r²SCAN, r²SCAN+rVV10, PBEsol, RPBE), 2 runs (70 to 72 atoms): 326 to 433 s each on 32 vCPUs (Intel Xeon).", "single points of a free atom or molecule in VASP, in several spin states (r²SCAN, r²SCAN+rVV10, PBEsol, RPBE) (2 atoms): 309 s on 16 vCPUs (AMD EPYC).", "r²SCAN single point in VASP, with Bader's charges by critic2 (72 atoms): 201 s on 32 vCPUs (Intel Xeon)."]}